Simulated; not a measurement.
{"formula": "Na3H2I", "space_group": "Immm", "property": "relaxed structure and formation energy", "method": {"name": "r²SCAN", "program": "dft", "known_error": "On compounds other than oxides and halides in our tests, it missed measured formation enthalpies by 0.06 eV per atom and volumes by 1.6% on average. Its competing phases and elements may have used any of our builds. Put on one zero, their energies agreed within 0.13 meV per atom in nine of ten, but about one magnetic run in fifty ended in another state."}, "notes": ["A learned potential took the relaxation's first steps, and DFT finished it. No distortion of lower symmetry was looked for, except any that an order of spins or orbitals brings, so the crystal may be unstable against one.", "The values with spin–orbit coupling rest on a further run, with no atom moved. All the others leave it out.", "The hull is built from a list of measured and predicted phases of these elements, in the same method. Most of those were relaxed by a learned potential and then loosely by DFT, which in a few left the potential's cell as it was.", "The formation energy leaves out zero-point energy, which matters with so much hydrogen.", "A label such as Na1 counts that element's sites, in the structure's order.", "The formation energy is relative to bcc Na, H₂ molecules and solid I₂.", "Our list of phases has no other structure of this formula, so none was compared.", "The gap in r²SCAN is typically 20 to 30% too narrow, by our tests."], "values": {"formation_energy_eV_per_atom": -0.663, "energy_above_hull_meV_per_atom": 23, "cohesive_energy_eV_per_atom": 2.19, "band_gap_eV": 4.16, "gap_is_direct": false, "least_direct_gap_eV": 4.51, "density_g_per_cm3": 2.69, "volume_Å3_per_atom": 20.34, "magnetic_order": "none", "formation_energy_with_spin_orbit_eV_per_atom": -0.658, "band_gap_with_spin_orbit_eV": 4.15, "least_direct_gap_with_spin_orbit_eV": 4.5, "dimensions_of_bonding": 3, "is_polar": false, "nearest_neighbours_Å": {"Na–H": 2.31, "Na–I": 3.19}, "neighbours": {"Na1": "2 H at 2.31 Å (180° apart) and 4 I at 3.19 Å [NaH₂I₄ octahedron, angles 85 to 95°]", "Na2": "4 H (2 at 2.36 and 2 at 2.39 Å), 4 Na at 3.24 Å and 2 I at 3.48 Å [2 more I at 4.06 Å]", "H": "5 Na (1 at 2.31, 2 at 2.36 and 2 at 2.39 Å)", "I": "8 Na (4 at 3.19 and 4 at 3.48 Å)"}, "lowest_mixture_of_other_formulas": [{"formula": "NaH", "space_group": "Fm-3m", "share_of_atoms": 0.667, "formation_energy_eV_per_atom": -0.288, "structure_is_from": "the Materials Project"}, {"formula": "NaI", "space_group": "Fm-3m", "share_of_atoms": 0.333, "formation_energy_eV_per_atom": -1.484, "structure_is_from": "the Materials Project"}], "energy_above_that_mixture_meV_per_atom": 23}, "structure": {"cell": {"a": 4.288, "b": 4.712, "c": 12.08}, "sites": [["Na", "2a", 0, 0, 0], ["Na", "4j", 0.5, 0, 0.2735], ["H", "4i", 0, 0, 0.1913], ["I", "2c", 0.5, 0.5, 0]], "relaxed_in": "r²SCAN", "before_relaxation": {"source": "a calculated one from the Alexandria database", "space_group": "Immm", "cell": {"a": 4.326, "b": 4.707, "c": 12.132}, "sites": [["Na", "2a", 0, 0, 0], ["Na", "4j", 0.5, 0, 0.2707], ["H", "4i", 0, 0, 0.1916], ["I", "2c", 0.5, 0.5, 0]]}}, "notes_on_the_results": {"notes": ["Through its 2 H and 4 I, Na1 shares faces with 4 Na, edges with 4 Na, and corners with 16 Na (Na–H/I–Na 115 to 180°). Through its 4 H and 2 I, Na2 shares faces with 2 Na, edges with 7 Na, and corners with 10 Na (Na–H/I–Na 115 to 180°).", "The relaxed crystal is itself among the listed phases, one from Alexandria.", "No moments survive from a start with parallel spins.", "The band gap is indirect, from Γ to the zone-boundary point k = (0.5, 0.5, 0). The least direct gap lies at the zone-boundary point k = (0.5, 0.5, 0). Here k is in the reciprocal axes of the conventional cell."]}, "run_times": {"relaxation_and_ground_state": ["The learned potential PET-MAD, first guess at the structure, which DFT may not use (6 atoms): 9 s on 4 vCPUs (AMD EPYC).", "r²SCAN single point, 3 runs (6 atoms): from 4 s (72 k-points) to 11 s (320 k-points) on 4 vCPUs, summing to 21 s.", "r²SCAN relaxation (6 atoms, 72 k-points, 6 steps): 11 s on 4 vCPUs (Intel Xeon).", "r²SCAN single point with band energies, 2 runs (6 atoms, 72 k-points): 4 s (bands at 108 k-points) and 4 s (bands at 28 k-points) on 4 vCPUs (AMD EPYC).", "r²SCAN+SOC single point with band energies (6 atoms, 72 k-points, bands at 11 k-points): 4 s on 4 vCPUs (AMD EPYC).", "Together these used 3.5 vCPU-minutes."]}}